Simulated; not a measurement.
{"formula": "DyCl3", "space_group": "Cmcm", "property": "effective masses", "method": {"name": "r²SCAN+rVV10 without spin–orbit coupling or phonons, as the bare bands' conductivity masses, averaged over each edge's carriers at 300 K", "program": "Our DFT code and BoltzTraP2 26.3.1", "known_error": "We have no test with 4f electrons in the core, and in our tests against HSE06 with spin–orbit coupling, r²SCAN's mean masses were 8% off for the electrons of 12 semiconductors and 13% off for the holes of nine, which were mostly too light."}, "notes": ["The layers lie in the ac plane.", "A carrier's mass is the harmonic mean over directions.", "The distance to the next band is the least at one k-point, among the states within 0.1 eV of the edge.", "Real 4f levels, which are left out, can lie within the gap, and then take the place of a band edge.", "Coordinates of k are in the reciprocal axes of the conventional cell.", "The remaining notes are on the crystal's structure and ground state.", "Dy is calculated as trivalent, with its 4f electrons held in the core, so their moment and levels are left out. Its PAW file is pslibrary's, regenerated with an added f projector that was set by agreement with VASP.", "The gap in r²SCAN+rVV10 is usually too narrow, but the 4f levels that are left out, above all Pr's and Tb's, can really lie inside a wide gap, and make the real one narrower still."], "values": {"electron_mass_mₑ": 1.1, "electron_masses_by_direction_mₑ": {"along a": 0.89, "along b": 1.1, "along c": 1.6}, "electron_mass_within_layers_mₑ": 1.1, "electron_density_of_states_mass_mₑ": 1.2, "effective_density_of_conduction_states_at_300_K_per_cm3": 3.1e+19, "conduction_bottom_at": "zone-boundary point k = (0, 1, 0)", "distance_to_the_next_conduction_band_eV": 0.25, "hole_mass_mₑ": 1.3, "hole_masses_by_direction_mₑ": {"along c": 0.52, "along b": 3.8, "along a": 4.8}, "hole_mass_within_layers_mₑ": 0.95, "hole_density_of_states_mass_mₑ": 2.1, "effective_density_of_valence_states_at_300_K_per_cm3": 7.7e+19, "valence_top_at": "Γ", "distance_to_the_next_valence_band_eV": 0.18}, "structure": {"cell": {"a": 3.781, "b": 11.759, "c": 8.444}, "sites": [["Dy", "4c", 0, 0.2427, 0.25], ["Cl", "4c", 0, 0.5848, 0.25], ["Cl", "8f", 0, 0.1477, 0.5664]], "relaxed_in": "r²SCAN+rVV10", "starting_structure": "a measured one from the Crystallography Open Database"}, "ground_state": {"method": "r²SCAN+rVV10", "program": "our DFT code", "energy_above_hull_meV_per_atom": 0, "magnetic_order_without_4f_moments": "none"}, "run_times": {"this_property": ["Our DFT code, r²SCAN+rVV10 single point with band energies, 2 runs (8 atoms, 48 k-points): 10 s (bands at 74 k-points) and 12 s (bands at 66 k-points) on 4 vCPUs (AMD EPYC).", "Our DFT code, r²SCAN+rVV10 single point with band energies, 4 runs (8 atoms, 48 k-points): from 7 s (bands at 254 k-points) to 9 s (bands at 320 k-points) on 16 vCPUs (AMD EPYC), summing to 33 s.", "BoltzTraP2, band interpolation and Boltzmann transport (8 atoms, 5 bands, 587 irreducible k-points): 24 s on 4 vCPUs (AMD EPYC).", "Together these used 12 vCPU-minutes."]}}